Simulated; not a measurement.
{"formula": "Rb2LiSrCl5", "space_group": "Cmc2_1", "property": "effective masses", "method": {"name": "r²SCAN+rVV10 without spin–orbit coupling or phonons, as the bare bands' conductivity masses, averaged over each edge's carriers at 300 K", "program": "The DFT code and BoltzTraP2 26.3.1", "known_error": "We have no test on bands as narrow as its holes', whose masses depend strongly on the functional, and whose real carriers often hop as small polarons, while in our tests the electrons' masses of 12 semiconductors were 8% off HSE06's."}, "notes": ["A carrier's mass is the harmonic mean over directions.", "The distance to the next band is the least at one k-point, among the states within 0.1 eV of the edge.", "A density-of-states mass gives the effective density of states at 300 K, and can lie under the conductivity mass where a band isn't parabolic.", "Values are capped at 50 mₑ. A heavier mass is only rough, and the interpolation's noise can make it far too light.", "The remaining notes are on the crystal's structure and ground state.", "The gap of a halide in r²SCAN+rVV10 is typically 25 to 35% too narrow, by our tests."], "structure": {"cell": {"a": 4.343, "b": 18.094, "c": 13.308}, "sites": [["Rb", "4a", 0, 0.1053, 0], ["Rb", "4a", 0, 0.1291, 0.3525], ["Li", "4a", 0, 0.4597, 0.2575], ["Sr", "4a", 0, 0.195, 0.6589], ["Cl", "4a", 0, 0.0359, 0.6788], ["Cl", "4a", 0, 0.2929, 0.0163], ["Cl", "4a", 0, 0.321, 0.3038], ["Cl", "4a", 0, 0.3502, 0.6747], ["Cl", "4a", 0, 0.4915, 0.9144]], "relaxed_in": "r²SCAN+rVV10", "starting_structure": "a calculated one from the Alexandria database"}, "values": {"electron_mass_mₑ": 0.49, "electron_masses_by_direction_mₑ": {"along a": 0.41, "along c": 0.51, "along b": 0.6}, "electron_density_of_states_mass_mₑ": 0.48, "effective_density_of_conduction_states_at_300_K_per_cm3": 8.4e+18, "conduction_bottom_at": "Γ", "distance_to_the_next_conduction_band_eV": 0.08, "hole_mass_mₑ": 11, "hole_masses_by_direction_mₑ": {"along a": 5.4, "along c": 15, "along b": "over 50"}, "hole_density_of_states_mass_mₑ": 10, "effective_density_of_valence_states_at_300_K_per_cm3": 8e+20, "valence_top_at": "Γ", "distance_to_the_next_valence_band_eV": 0.0}, "ground_state": {"method": "r²SCAN+rVV10", "program": "dft", "energy_above_hull_meV_per_atom": 30, "magnetic_order": "none"}, "notes_on_the_results": {"notes": ["Holes, whose edge lies at Γ: 5.44 mₑ along a, 15.0 along c and 71 along b, with a harmonic mean of 11.3. Their density-of-states mass, with all bands and valleys, is 10.1 mₑ. At the edge's own wavevector, the next band lies 0.06 eV lower. Among the states within 0.1 eV of the edge, that vertical distance falls to zero."]}, "run_times": {"this_property": ["r²SCAN+rVV10 single point with band energies, 5 runs (18 atoms, 20 k-points): from 13 s (bands at 28 k-points) to 2.8 min (bands at 320 k-points) on 16 vCPUs (Intel Xeon), summing to 5.9 min.", "BoltzTraP2, band interpolation and Boltzmann transport (18 atoms, 13 bands, 313 irreducible k-points): 4 s on 4 vCPUs (AMD EPYC).", "Together these used 94 vCPU-minutes."]}}